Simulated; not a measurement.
{"formula": "CdSiP2", "space_group": "I-42d", "property": "relaxed structure and ground state", "method": {"name": "r²SCAN+rVV10", "program": "dft", "in_general": "The crystal is relaxed with density functional theory in a plane-wave PAW code, using r²SCAN+rVV10, with spin. That is r²SCAN, a meta-GGA functional, with the nonlocal rVV10 term for dispersion forces. DFT starts from a learned potential's guess (PET-MAD or PET-OMat) where that lies near the starting structure, and from the starting structure too where the guess goes far. A few collinear magnetic orders are tried wherever a moment survives, and the relaxation keeps the starting symmetry unless such an order lowers it. All this is at 0 K, for perfectly ordered crystals, without zero-point energy, spin–orbit coupling or a Hubbard U."}, "structure": {"cell": {"a": 5.679, "c": 10.443}, "sites": [["Cd", "4a", 0, 0, 0], ["Si", "4b", 0, 0, 0.5], ["P", "8d", 0.2956, 0.25, 0.125]], "relaxed_in": "r²SCAN+rVV10", "starting_structure": "a calculated one from the Open Quantum Materials Database", "before_relaxation": {"space_group": "I-42d", "cell": {"a": 5.714, "c": 10.494}, "sites": [["Cd", "4a", 0, 0, 0], ["Si", "4b", 0, 0, 0.5], ["P", "8d", 0.296, 0.25, 0.125]]}}, "values": {"volume_Å3_per_atom": 21.05, "density_g_per_cm3": 3.99, "formation_energy_eV_per_atom": -0.279, "cohesive_energy_eV_per_atom": 3.59, "band_gap_eV": 1.53, "least_direct_gap_eV": 1.53, "magnetic_order": "none"}, "notes_on_the_results": {"notes": ["Relaxed CdSiP₂: space group I-42d, 8 atoms in the primitive cell, 21.05 Å³ per atom, 3.99 g/cm³", "Neighbours: Cd has 4 P at 2.56 Å [CdP₄ tetrahedron, angles 105 to 119°]. Si has 4 P at 2.25 Å [SiP₄ tetrahedron]. P has 2 Si at 2.25 Å (118° apart) and 2 Cd at 2.56 Å. The shortest Cd–Cd distance is 3.86 Å, Cd–Si 3.86 Å and Si–Si 3.86 Å.", "Formation energy: −0.279 eV per atom, from hcp Cd (space group P6_3/mmc), Si (space group Fd-3m) and black P (space group Cmce; measured enthalpies start from red P or else from white P, which lies higher).", "Magnetism: no moments survive from a start with parallel spins.", "Band gap (r²SCAN+rVV10): 1.53 eV, direct, at Γ."]}, "run_times": {"this_calculation": ["r²SCAN+rVV10 single point, 2 runs (8 atoms): 17 s (245 k-points) and 38 s (75 k-points, spin-polarised) on 4 vCPUs (Intel Xeon).", "r²SCAN+rVV10 relaxation (8 atoms, 75 k-points, 4 steps): 27 s on 4 vCPUs (AMD EPYC).", "r²SCAN+rVV10 single point with band energies, 2 runs (8 atoms, 75 k-points): 8 s (bands at 3 k-points) and 24 s (bands at 50 k-points) on 4 vCPUs.", "Together these used 7.6 vCPU-minutes."]}}